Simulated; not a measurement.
{"formula": "MgHgSe2", "space_group": "P3m1", "property": "large polarons", "method": {"name": "r²SCAN+rVV10, by Fröhlich's model and Feynman's solution of it, from the band masses, the Born charges and the vibrations at Γ, with the response to a field in r²SCAN", "program": "dft", "known_error": "In our tests on six simple semiconductors and halides, the electrons' coupling lay within 20% of the value that follows from measurements in five (listed by Devreese, arXiv:cond-mat/0004497) and was half of it in CuCl (whose measured phonon we took from memory), and holes, edges of d or f bands and compounds of Pb, Bi or Po weren't tested."}, "notes": ["Spin–orbit coupling is left out. Where an edge is made of the levels of Hg or Se, other than s levels, it can change that carrier's mass severalfold, and the other values change with the mass.", "Masses are in electron masses, at the polar phonons' energy from each band edge, and α is the Fröhlich coupling. The model leaves out short-range forces, which can trap a carrier whatever its α.", "The remaining notes are on the crystal's structure and ground state.", "Without spin–orbit coupling, a narrow gap in r²SCAN+rVV10 of a compound of Sb, Te, Hg or Tl can be too wide as well as too narrow."], "caution": "Some of these results are doubtful; see the notes after them.", "structure": {"cell": {"a": 4.279, "c": 6.94}, "sites": [["Mg", "1a", 0, 0, 0], ["Hg", "1b", "1/3", "2/3", 0.4892], ["Se", "1a", 0, 0, 0.6283], ["Se", "1b", "1/3", "2/3", 0.106]], "relaxed_in": "r²SCAN+rVV10", "starting_structure": "a calculated one from the Open Quantum Materials Database"}, "values": {"electron_frohlich_coupling": null, "electron_polaron_binding_meV": null, "electron_polaron_mass_m_e": null, "hole_frohlich_coupling": null, "hole_polaron_binding_meV": null, "hole_polaron_mass_m_e": null, "mean_longitudinal_polar_phonon_meV": null}, "ground_state": {"method": "r²SCAN+rVV10", "program": "dft", "energy_above_hull_meV_per_atom": 38, "magnetic_order": "none"}, "notes_on_the_results": {"notes": ["A polar vibration is so soft that the coupling depends on small errors in the forces. The lowest polar one lies at 31 cm⁻¹, and its kinetic energy is 57% Se, 26% Hg and 17% Mg. Adding (2.5 meV)² to the square of each vibration's energy changes the coupling by more than our limit of 8%.", "ε∞ is 6.97 and ε₀ is 12.4, and 1/ε∞ − 1/ε₀, as a mean over directions, is 0.0624. The longitudinal polar modes that screen most lie between 4 and 38 meV. One mean stands for them only roughly. Of all this, only ε∞ counts as a value.", "Electrons, at Γ: the conductivity mass is 0.083, and α uses ⟨√m⟩² = 0.084. Summed over the polar modes, α is 0.50, and with a mean phonon of 20 meV the length √(ħ/2mω) is 47.3 Å. The polaron is bound by 10.2 meV, and its mass is 0.090. None of these numbers for the electrons counts as a value, since they rest on that soft vibration.", "Holes, at Γ: the conductivity mass is 0.84, and α uses ⟨√m⟩² = 0.67, over 2 bands. Summed over the polar modes, α is 1.40, and with a mean phonon of 21 meV the length √(ħ/2mω) is 16.6 Å. The polaron is bound by 29.5 meV, and its mass is 1.2. With the band's anisotropy, the coupling is taken to add to the polaron's mass as α = 1.77 would in a round band. By direction and band, the masses run from about 0.082 to 3.1 or more, so one mass stands for them only roughly. None of these numbers for the holes counts as a value, since they rest on that soft vibration.", "With so narrow a calculated gap, ε∞ and a light band's mass can be far off, and the polarons' values with them."]}, "run_times": {"this_property": ["r²SCAN+rVV10 finite-difference Γ-point phonons with their ground state (4 atoms, 450 k-points): 31 s on 16 vCPUs (AMD EPYC).", "r²SCAN DFPT permittivity and Born charges with their ground state (4 atoms, 450 k-points, further k-points of its own for the field's response): 24 s on 16 vCPUs (AMD EPYC).", "r²SCAN+rVV10 single point with band energies (4 atoms, 243 k-points, bands at 56 k-points): 14 s on 4 vCPUs (AMD EPYC).", "Together these used 16 vCPU-minutes."]}}